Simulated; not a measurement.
{"formula": "CaLaAg4", "space_group": "F-43m", "property": "electric field gradients and quadrupole couplings", "method": {"name": "r²SCAN", "program": "dft", "known_error": "In our tests on 74 crystals, 83 quadrupole couplings of various elements lay typically 10% from the measured ones, and within 25% four times in five, though small ones can be far off."}, "notes": ["The gradients are for atoms at rest. Vzz is the tensor's principal value of largest size."], "values": {"sites": {"Ca": {"Vzz_1e21_V_per_m2": 0.0}, "La": {"Vzz_1e21_V_per_m2": 0.0}, "Ag": {"Vzz_1e21_V_per_m2": -5.16, "asymmetry": 0.0, "Vzz_axis": "along ⟨111⟩"}}}, "structure": {"cell": {"a": 8.171}, "sites": [["Ca", "4a", 0, 0, 0], ["La", "4c", 0.25, 0.25, 0.25], ["Ag", "16e", 0.6261, 0.6261, 0.6261]], "relaxed_in": "r²SCAN", "starting_structure": "a calculated one from the Alexandria database"}, "ground_state": {"method": "r²SCAN", "program": "dft", "energy_above_hull_meV_per_atom": 76, "magnetic_order": "none"}, "notes_on_the_results": {"notes": ["Among the atoms of Ag, Vzz lies along 4 different directions.", "By Löwdin's projections, Ag's d orbitals hold 9.81 electrons, and dxy + dx²−y² − (dxz + dyz)/2 − dz² is −0.03, with z along the axis of Vzz. These counts move charge from anions to cations, so they compare only between sites with like neighbours, and to about 0.03 electron. A positive imbalance makes Vzz more positive, but uneven p orbitals, which aren't counted, often outweigh it.", "The remaining notes are on the crystal's structure and ground state.", "The crystal lies 76 meV per atom above another structure of this formula, one from OQMD in space group Imm2."]}, "run_times": {"this_property": ["r²SCAN single point with electric field gradients, 2 runs (6 atoms): 22 s (11×11×11 k-mesh) and 36 s (14×14×14 k-mesh) on 4 vCPUs (Intel Xeon).", "r²SCAN single point (6 atoms, 9×9×9 k-mesh): 15 s on 4 vCPUs (Intel Xeon).", "Together these used 4.9 vCPU-minutes."]}}